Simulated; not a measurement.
{"formula": "Cs2PbCl6", "space_group": "Fm-3m", "property": "quasiparticle band gap", "method": {"name": "G₀W₀ from r²SCAN, without phonons or spin–orbit coupling, but for the values that name the coupling", "program": "dft", "known_error": "In our tests on nine simple compounds of Tl, Pb or Bi, G₀W₀ from r²SCAN was 0.3 eV too wide on average with spin–orbit coupling."}, "notes": ["For the gap with spin–orbit coupling, each band edge is moved as the coupling moves it in r²SCAN.", "Excitons absorb light below this gap: in our calculations on halides by 0.1 eV in a network with a narrow gap, as in PbI₂, and by 0.5 to 2.3 eV where the gap is wide or the complexes are separate, as in NaCl, LiF and Cs₂TiBr₆.", "The DFT code gives the quasiparticle levels, and our own scripts extrapolate them in plane waves and k-points and interpolate them onto a denser mesh of k-points.", "Coordinates of k are in the reciprocal axes of the conventional cell."], "caution": "Some of these results are doubtful; see the notes after them.", "values": {"band_gap_eV": 3.58, "gap_type": "indirect, but nearly direct", "valence_top_at": "near k = (0.33, 0, 0)", "conduction_bottom_at": "Γ", "least_direct_gap_eV": 3.61, "least_direct_gap_at": "Γ", "numerical_error_eV": 0.07, "quasiparticle_weight_at_valence_top": 0.75, "quasiparticle_weight_at_conduction_bottom": 0.8, "gap_between_the_same_states_in_r²SCAN_eV": 1.62, "gap_between_the_same_states_with_bare_exchange_eV": 8.7, "band_gap_with_spin_orbit_eV": 3.58, "least_direct_gap_with_spin_orbit_eV": 3.62}, "structure": {"cell": {"a": 10.363}, "sites": [["Cs", "8c", 0.25, 0.25, 0.25], ["Pb", "4a", 0, 0, 0], ["Cl", "24e", 0.2454, 0, 0]], "relaxed_in": "r²SCAN+rVV10", "starting_structure": "a measured one from the Crystallography Open Database"}, "ground_state": {"method": "r²SCAN+rVV10", "program": "dft", "energy_above_hull_meV_per_atom": 0, "band_gap_eV": 1.59, "band_gap_with_spin_orbit_eV": 1.6, "magnetic_order": "none"}, "notes_on_the_results": {"notes": ["G₀W₀ starts from r²SCAN without rVV10, whose gap on this structure is 1.61 eV.", "At their nearest, the two edges' k-points lie 0.20 Å⁻¹ apart.", "Other k-points, in another valley or along a flat band, lie so near an edge in energy that whether the gap is direct is too close to tell. Taken at face value, the valence band is 0.05 eV lower at X than at a point near k = (0.33, 0, 0).", "On 16 k-points, with the screening and the empty bands cut off at 100 eV, G₀W₀'s gap is an unconverged 3.50 eV. Extrapolating the mesh, from 8 and 16 points, changes that by +0.04 eV. Extrapolating the basis, by runs with harder PAW files and cutoffs of up to 260 eV on a coarser mesh, and by a remainder that is fitted to higher cutoffs in small cells, changes it by +0.04 eV. An edge lies between the mesh's points, where the correction is interpolated. The numerical error is about ±0.07 eV, mostly from the basis.", "G₀W₀ more than doubles r²SCAN's gap, so it depends more than usual on that start. In our tests on 14 such crystals, a start from HSE06 gave 0.1 to 1.3 eV more, with a median of 0.45.", "Spin–orbit coupling changes r²SCAN's gap by under 0.02 eV."]}, "run_times": {"this_property": ["G₀W₀@r²SCAN quasiparticle energies with their ground state, 5 runs (9 atoms): from 20 s (2×2×2 k-mesh, 669 bands, 100 eV screening cutoff) to 67 s (4 k-points, 1,380 bands, 165 eV screening cutoff) on 4 vCPUs (Intel Xeon), summing to 2.9 min.", "G₀W₀@r²SCAN quasiparticle energies with their ground state (9 atoms, 4 k-points, 2,690 bands, 260 eV screening cutoff): 46 s on 16 vCPUs (AMD EPYC).", "r²SCAN+rVV10 single point with band energies (9 atoms, 4×4×4 k-mesh, bands at 1 k-point): 5 s on 4 vCPUs (Intel Xeon).", "r²SCAN single point, 2 runs (9 atoms): 6 s (4×4×4 k-mesh) and 6 s (5×5×5 k-mesh) on 4 vCPUs (AMD EPYC).", "r²SCAN single point with band energies, 2 runs (9 atoms, 4×4×4 k-mesh): 5 s (bands at 2 k-points) and 9 s (bands at 20 k-points) on 4 vCPUs (AMD EPYC).", "r²SCAN+SOC single point with band energies (9 atoms, 4×4×4 k-mesh, with a search for the band edges over many further k-points): 6 s on 16 vCPUs (AMD EPYC).", "Together these used 27 vCPU-minutes."]}}